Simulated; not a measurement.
{"formula": "TmZn3", "space_group": "Pnma", "property": "electric field gradients and quadrupole couplings", "method": {"name": "r²SCAN", "program": "our DFT code", "known_error": "In our tests on 74 crystals, 83 quadrupole couplings of various elements lay typically 10% from the measured ones, and within 25% four times in five, though small ones can be far off."}, "notes": ["The gradients are for atoms at rest. Vzz is the tensor's principal value of largest size. A coupling is the size of eQVzz/h, for the isotope's tabulated quadrupole moment Q (Stone, IAEA, INDC(NDS)-0833, 2021). A site's number counts its element's sites in the structure's order.", "In our tests on five metals of lanthanides with 4f in the core, each relaxed in both codes, our DFT code's and VASP's gradients at atoms other than the lanthanide and Pt differed by up to a quarter, and small ones and their asymmetries by more.", "Any hyperfine field from the 4f moments of Tm is left out.", "The remaining notes are on the crystal's structure and ground state.", "Tm is calculated as trivalent, with its 4f electrons held in the core, so their moment and levels are left out. Its PAW file is pslibrary's, regenerated with an added f projector that was set by agreement with VASP."], "caution": "Some of these results are doubtful; see the notes after them.", "values": {"sites": {"Tm": {"Vzz_1e21_V_per_m2": null}, "Zn1": {"Vzz_1e21_V_per_m2": 3.15, "asymmetry": 0.56, "Vzz_axis": "towards a neighbouring Zn", "isotope": "67Zn", "quadrupole_coupling_size_MHz": 9.29, "highest_NQR_line_MHz": 2.64}, "Zn2": {"Vzz_1e21_V_per_m2": 3.58, "asymmetry": 0.6, "Vzz_axis": "at 82° to its shortest bond (to Zn)", "isotope": "67Zn", "quadrupole_coupling_size_MHz": 10.6, "highest_NQR_line_MHz": 2.99}, "Zn3": {"Vzz_1e21_V_per_m2": -2.77, "asymmetry": 0.83, "Vzz_axis": "at 21° to its shortest bond (to Zn)", "isotope": "67Zn", "quadrupole_coupling_size_MHz": 8.16, "highest_NQR_line_MHz": 2.22}}}, "structure": {"cell": {"a": 6.591, "b": 4.274, "c": 9.872}, "sites": [["Tm", "4c", 0.2206, 0.25, 0.1631], ["Zn", "4c", 0.0809, 0.25, 0.8532], ["Zn", "4c", 0.2804, 0.25, 0.4569], ["Zn", "4c", 0.4618, 0.25, 0.896]], "relaxed_in": "r²SCAN", "starting_structure": "a calculated one from the Materials Project"}, "ground_state": {"method": "r²SCAN", "program": "our DFT code", "energy_above_hull_meV_per_atom": 0, "magnetic_order_without_4f_moments": "none"}, "notes_on_the_results": {"notes": ["In 10²¹ V/m², Vzz comes out as +5.71 (asymmetry 0.05) at Tm. That isn't given as a value, since the 4f electrons are frozen as a round shell, which leaves out their own gradient.", "Where the asymmetry is near 1, Vzz's sign and axis say little."]}, "run_times": {"this_property": ["Our DFT code, r²SCAN single point with electric field gradients, 2 runs (16 atoms): 13 s (324 k-points) and 24 s (700 k-points) on 16 vCPUs (AMD EPYC)."]}}